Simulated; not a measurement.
{"material": "amorphous Ge₃₁Te₃₇Se₃₂", "family": "selector and phase-change alloys", "design": {"base": "Se", "second": "Ge", "second_percent": 31, "third": "Te", "third_percent": 37, "fourth": null, "fourth_percent": 0}, "nominal_atomic_percent": {"Ge": 31.0, "Se": 32.0, "Te": 37.0}, "method": "A learned potential (a NEP) cooled 6 melts of about 100 atoms (starting temperature 1200 K) at 0.7 K/ps, under 0.3 GPa, and another, PET-MAD, annealed them. r²SCAN+rVV10 then relaxed each glass's atoms and volume at 0 K. The melts were cooled under a load, which was chosen to bring six trial glasses near their measured densities. So fast a quench leaves more disorder than a real glass has, and the composition may really crystallise or unmix. The cells were relaxed in r²SCAN+rVV10 at one k-point, without spin, first by VASP and then more tightly by our DFT code, which moved a cell's atoms by up to 0.54 Å. The density, the neighbours, the spectrum and HSE06's levels are our DFT code's, of the cells as it left them. The moduli, the formation energy and any dielectric constant are VASP's, of the cells as VASP had left them. A cell counts as relaxed if no force is over 0.15 eV/Å. A learned potential proposes how the ions follow a strain or a field, and directions in which it slides are pinned. That can leave one cell's modulus a fifth too high. The moduli are Voigt's averages, an upper bound. Neighbours are counted within 0.4 Å of the sum of their covalent radii but not across four-membered rings, and their means are over the atoms. The mean bond length averages each kind of bond's median. The formation energy is from the elements' crystals and molecules, whose runs had their own cutoff and k-meshes, with no correction. The electrons' responses are plain r²SCAN's. The spectrum is our DFT code's, of independent electrons on a 2×2×2 mesh, with the empty bands raised by HSE06's shift. Tauc's line is fitted where α is 100,000 to 400,000 per cm. The index is at 1550 nm, from that spectrum alone. The index leaves out the defects' absorption, below the Tauc gap or under 0.25 eV in r²SCAN. From that cut up to the foot of the range of Tauc's fit, or to 0.2 eV above the cut if that is higher, ε₂ is capped by a curve of Tauc's form, (1 − cut/E)², which is scaled to meet the spectrum there, so that ε₂ falls to zero with no step. That shape is a choice. The index's standard error holds the cut and the cap still. A nearly gapless cell's index can be a fifth from the others'. In plain r²SCAN the mean gap of the cells is 0.70 eV at Γ, but 0.62 eV on the spectrum's mesh, so a gap at Γ can overstate a cell's band gap.", "check_against_measurements": {"summary": "Against measurements on chalcogenide films and glasses, this method's mean error, and its root-mean-square error in a change, were: density 3% low and 4% (32 cases, and 1 with no value); Young's modulus 14% low and 20% (32 cases); index 7% high and 11% (18 cases); dielectric constant κ 4% high and 24% (8 cases, and 2 with no value); Tauc gap 22% low and 29% (27 cases). Over amorphous materials of all sorts, they were 1% high and 2% for 50 bond lengths, and 1% high and 13% for 53 coordination numbers. Between like materials the Tauc gap did no better than predicting no change. There were too few cases to judge dielectric constant κ. No formation energy or thermal conductivity was compared. The check didn't have the cap on the spectrum, or our DFT code's relaxation, spectra and levels, so the errors with those are untested.", "properties": {"density": {"bar": "met", "least_change_taken_as_resolved": "10%"}, "Young's modulus": {"bar": "missed, with an error in a change of 20%, against a bar of 13% and 44% for predicting no change", "least_change_taken_as_resolved": "22%"}, "refractive index": {"bar": "missed, with an error in a change of 11%, against a bar of 3.5% and 22% for predicting no change", "least_change_taken_as_resolved": "13%"}, "mean bond length": {"bar": "missed, with an error in a change of 2.7% among films, against a bar of 2% and 22% for predicting no change", "least_change_taken_as_resolved": "4%"}, "mean coordination number": {"bar": "missed, with an error in a change of 13% (15% among films), against a bar of 10% and 69% for predicting no change", "least_change_taken_as_resolved": "17%"}}, "failed": {"Tauc gap, between like materials": "an error in a change of 29%, against a bar of 9% and 24% for predicting no change"}}, "density_g_per_cm3": {"mean": 4.911, "standard_error": 0.039, "cells": 6}, "youngs_modulus_gpa": null, "refractive_index": {"mean": 3.303, "standard_error": 0.068, "cells": 6}, "static_dielectric_constant": {"mean": 18.107, "standard_error": 3.371, "cells": 2}, "tauc_gap_ev": {"mean": 0.875, "standard_error": 0.049, "cells": 6}, "mean_coordination": {"mean": 2.633, "standard_error": 0.012, "cells": 6}, "mean_bond_length_angstrom": {"mean": 2.524, "standard_error": 0.003, "cells": 6}, "formation_energy_ev_per_atom": {"mean": -0.066, "standard_error": 0.002, "cells": 6}, "reuss_lower_bound_on_youngs_modulus_gpa": null, "neighbours": {"Ge": {"Ge": {"number": 0.204, "median_distance_angstrom": 2.508}, "Se": {"number": 2.054, "median_distance_angstrom": 2.387}, "Te": {"number": 1.527, "median_distance_angstrom": 2.625}}, "Se": {"Ge": {"number": 1.99, "median_distance_angstrom": 2.387}, "Te": {"number": 0.078, "median_distance_angstrom": 2.578}}, "Te": {"Ge": {"number": 1.279, "median_distance_angstrom": 2.625}, "Se": {"number": 0.068, "median_distance_angstrom": 2.578}, "Te": {"number": 0.811, "median_distance_angstrom": 2.779}}}, "spectrum": {"note": "Near and below the gap it includes the defect states that so fast a quench leaves. There one cell's transition can dominate, and so coarse a mesh can exaggerate it. Points that those lowest transitions dominate are left out.", "photon_energy_ev": [0.9, 1.4, 1.9, 2.4, 2.9, 3.4, 3.9], "epsilon_2": [0.432, 3.148, 6.721, 8.725, 9.096, 8.757, 8.773]}, "each_cells_hse06_gap_between_levels_at_gamma_ev": [1.173, 1.147, 0.509, 1.1, 1.211, 1.051], "hse06_shift_of_the_spectrum_ev": 0.397, "each_cells_refractive_index": [3.16, 3.28, 3.529, 3.44, 3.08, 3.31], "notes_on_the_results": {"why_null": "Values of youngs_modulus_gpa and reuss_lower_bound_on_youngs_modulus_gpa that aren't known to be sound are left out.", "remarks": ["Cell 1 gave no response to a field. The electrons didn't reach self-consistency.", "Cell 3 gave no response to a field. As VASP had left it, its gap in r²SCAN is under 0.25 eV, which is too narrow for a finite field.", "HSE06's highest filled and lowest empty levels at Γ may be a defect's.", "HSE06's shift is how much further apart it puts the six levels on each side of the gap, on average, than r²SCAN does.", "Tauc's line is fitted to the cells' mean r²SCAN spectrum of independent electrons, raised by HSE06's shift, where α is 100,000 to 400,000 cm⁻¹.", "The cells that have a spectrum have a mean density of 4.911 g/cm³.", "The index depends on the place and the shape of its cut. With a linear ramp from 0.2 eV below the cut to 0.2 eV above it, in place of the cap, it would be 3.312."]}, "run_times": ["melt and quench on a learned NEP in LAMMPS, and an anneal on PET-MAD-S 1.6, 6 runs (100 atoms): 683 to 1,074 s each on 4 vCPUs (AMD EPYC, Intel Xeon).", "r²SCAN+rVV10 relaxation in our DFT code, 6 runs (100 atoms): 120 to 536 s each on 8 vCPUs (AMD EPYC, Intel Xeon).", "r²SCAN optical spectrum and HSE06 levels in our DFT code, 6 runs (100 atoms): 121 to 347 s each on 16 vCPUs (AMD EPYC, Intel Xeon)."]}